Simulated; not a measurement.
{"formula": "C13H16N2S", "space_group": "P-1", "property": "electric field gradients and quadrupole couplings", "method": {"name": "r²SCAN+rVV10", "program": "dft", "known_error": "In our tests on 74 crystals, 83 quadrupole couplings of various elements lay typically 10% from the measured ones, and within 25% four times in five, though small ones can be far off."}, "notes": ["The gradients are for atoms at rest. Vzz is the tensor's principal value of largest size. A coupling is the size of eQVzz/h, for the isotope's tabulated quadrupole moment Q (Stone, IAEA, INDC(NDS)-0833, 2021). A site's number counts its element's sites in the structure's order.", "Our tests had no ²H, and no ¹⁴N in a molecule. Where water or a CH₃, NH₃ or NH₄ group turns, a measured coupling is an average, and can be far smaller.", "The remaining notes are on the crystal's structure and ground state.", "In a crystal of molecules, the gap in r²SCAN+rVV10 was typically 35 to 45% narrower than by G₀W₀ in our tests."], "caution": "Some of these results are doubtful; see the notes after them.", "structure": {"cell": {"a": 8.296, "b": 8.566, "c": 10.02, "alpha": 109.97, "beta": 102.89, "gamma": 107.19}, "sites": [["C", "2i", 0.0441, 0.4563, 0.2437], ["C", "2i", 0.0554, 0.4691, 0.8149], ["C", "2i", 0.1007, 0.1923, 0.8021], ["C", "2i", 0.127, 0.1578, 0.9291], ["C", "2i", 0.1889, 0.1448, 0.7021], ["C", "2i", 0.1972, 0.8255, 0.3144], ["C", "2i", 0.2316, 0.5639, 0.3597], ["C", "2i", 0.242, 0.0733, 0.9561], ["C", "2i", 0.2427, 0.577, 0.9305], ["C", "2i", 0.2333, 0.5828, 0.518], ["C", "2i", 0.3033, 0.0599, 0.7292], ["C", "2i", 0.3293, 0.0235, 0.8555], ["C", "2i", 0.3618, 0.4795, 0.3162], ["H", "2i", 0.0142, 0.6886, 0.79], ["H", "2i", 0.0567, 0.1964, 1.0053], ["H", "2i", 0.1432, 0.6459, 0.551], ["H", "2i", 0.1664, 0.1709, 0.6024], ["H", "2i", 0.1881, 0.4487, 0.5171], ["H", "2i", 0.2521, 0.5594, 0.0346], ["H", "2i", 0.2622, 0.0469, 0.056], ["H", "2i", 0.2793, 0.7205, 0.9593], ["H", "2i", 0.3423, 0.5368, 0.8892], ["H", "2i", 0.3193, 0.3435, 0.3109], ["H", "2i", 0.372, 0.0211, 0.6515], ["H", "2i", 0.365, 0.4691, 0.2053], ["H", "2i", 0.3698, 0.6665, 0.603], ["H", "2i", 0.418, 0.9558, 0.8742], ["H", "2i", 0.4279, 0.8282, 0.4328], ["H", "2i", 0.4983, 0.5633, 0.4009], ["N", "2i", 0.0179, 0.7206, 0.2282], ["N", "2i", 0.2964, 0.7454, 0.3634], ["S", "2i", 0.293, 0.0478, 0.3536]], "relaxed_in": "r²SCAN+rVV10", "starting_structure": "a measured one from the Crystallography Open Database"}, "values": {"sites": {"C1": {"Vzz_1e21_V_per_m2": 1.12, "asymmetry": 0.81}, "C2": {"Vzz_1e21_V_per_m2": -3.06, "asymmetry": 0.16}, "C3": {"Vzz_1e21_V_per_m2": -2.99, "asymmetry": 0.42}, "C4": {"Vzz_1e21_V_per_m2": 2.87, "asymmetry": 0.15}, "C5": {"Vzz_1e21_V_per_m2": 2.92, "asymmetry": 0.16}, "C6": {"Vzz_1e21_V_per_m2": 2.39, "asymmetry": 0.69}, "C7": {"Vzz_1e21_V_per_m2": 2.94, "asymmetry": 0.05}, "C8": {"Vzz_1e21_V_per_m2": 2.98, "asymmetry": 0.06}, "C9": {"Vzz_1e21_V_per_m2": 0.97, "asymmetry": 0.36}, "C10": {"Vzz_1e21_V_per_m2": 0.7, "asymmetry": 0.38}, "C11": {"Vzz_1e21_V_per_m2": 3.17, "asymmetry": 0.03}, "C12": {"Vzz_1e21_V_per_m2": 2.96, "asymmetry": 0.18}, "C13": {"Vzz_1e21_V_per_m2": 0.79, "asymmetry": 0.14}, "H1": {"Vzz_1e21_V_per_m2": 2.88, "asymmetry": 0.09, "isotope": "2H", "quadrupole_coupling_size_MHz": 0.199, "highest_NQR_line_MHz": 0.154}, "H2": {"Vzz_1e21_V_per_m2": 2.89, "asymmetry": 0.06, "isotope": "2H", "quadrupole_coupling_size_MHz": 0.2, "highest_NQR_line_MHz": 0.153}, "H3": {"Vzz_1e21_V_per_m2": 2.81, "asymmetry": 0.03, "isotope": "2H", "quadrupole_coupling_size_MHz": 0.194, "highest_NQR_line_MHz": 0.147}, "H4": {"Vzz_1e21_V_per_m2": 2.83, "asymmetry": 0.05, "isotope": "2H", "quadrupole_coupling_size_MHz": 0.195, "highest_NQR_line_MHz": 0.149}, "H5": {"Vzz_1e21_V_per_m2": 2.79, "asymmetry": 0.02, "isotope": "2H", "quadrupole_coupling_size_MHz": 0.193, "highest_NQR_line_MHz": 0.145}, "H6": {"Vzz_1e21_V_per_m2": 2.77, "asymmetry": 0.03, "isotope": "2H", "quadrupole_coupling_size_MHz": 0.192, "highest_NQR_line_MHz": 0.145}, "H7": {"Vzz_1e21_V_per_m2": 2.75, "asymmetry": 0.06, "isotope": "2H", "quadrupole_coupling_size_MHz": 0.19, "highest_NQR_line_MHz": 0.146}, "H8": {"Vzz_1e21_V_per_m2": 2.84, "asymmetry": 0.04, "isotope": "2H", "quadrupole_coupling_size_MHz": 0.197, "highest_NQR_line_MHz": 0.149}, "H9": {"Vzz_1e21_V_per_m2": 2.78, "asymmetry": 0.03, "isotope": "2H", "quadrupole_coupling_size_MHz": 0.192, "highest_NQR_line_MHz": 0.145}, "H10": {"Vzz_1e21_V_per_m2": 2.74, "asymmetry": 0.03, "isotope": "2H", "quadrupole_coupling_size_MHz": 0.19, "highest_NQR_line_MHz": 0.144}, "H11": {"Vzz_1e21_V_per_m2": 2.87, "asymmetry": 0.04, "isotope": "2H", "quadrupole_coupling_size_MHz": 0.198, "highest_NQR_line_MHz": 0.151}, "H12": {"Vzz_1e21_V_per_m2": 2.82, "asymmetry": 0.04, "isotope": "2H", "quadrupole_coupling_size_MHz": 0.195, "highest_NQR_line_MHz": 0.148}, "H13": {"Vzz_1e21_V_per_m2": 2.77, "asymmetry": 0.03, "isotope": "2H", "quadrupole_coupling_size_MHz": 0.191, "highest_NQR_line_MHz": 0.145}, "H14": {"Vzz_1e21_V_per_m2": 2.88, "asymmetry": 0.05, "isotope": "2H", "quadrupole_coupling_size_MHz": 0.199, "highest_NQR_line_MHz": 0.152}, "H15": {"Vzz_1e21_V_per_m2": 3.09, "asymmetry": 0.2, "isotope": "2H", "quadrupole_coupling_size_MHz": 0.214, "highest_NQR_line_MHz": 0.171}, "H16": {"Vzz_1e21_V_per_m2": 2.78, "asymmetry": 0.03, "isotope": "2H", "quadrupole_coupling_size_MHz": 0.192, "highest_NQR_line_MHz": 0.146}, "N1": {"Vzz_1e21_V_per_m2": -9.38, "asymmetry": 0.04, "Vzz_axis": "at 88° to its shortest bond (to C)", "isotope": "14N", "quadrupole_coupling_size_MHz": 4.64, "highest_NQR_line_MHz": 3.52}, "N2": {"Vzz_1e21_V_per_m2": -7.51, "asymmetry": 0.35, "Vzz_axis": "at 85° to the line to its nearest atom, an H", "isotope": "14N", "quadrupole_coupling_size_MHz": 3.71, "highest_NQR_line_MHz": 3.11}, "S": {"Vzz_1e21_V_per_m2": 21.6, "asymmetry": 0.56, "isotope": "33S", "quadrupole_coupling_size_MHz": 36.3, "highest_NQR_line_MHz": 19.1}}}, "ground_state": {"method": "r²SCAN+rVV10", "program": "dft", "energy_above_hull_meV_per_atom": 151, "magnetic_order": "none"}, "notes_on_the_results": {"notes": ["By Löwdin's projections, N1's p orbital along the axis of Vzz holds 1.59 electrons, and the two across it 1.17 each on average; N2's p orbital along the axis of Vzz holds 1.59 electrons, and the two across it 1.23 each on average. These counts move charge from anions to cations, so they compare only between sites with like neighbours, and to about 0.03 electron. In our tests such counts followed large changes of a gradient, but not always those of about 10%.", "Where the asymmetry is near 1, Vzz's sign and axis say little.", "The remaining notes are on the crystal's structure and ground state.", "Its volume ends 7% smaller than in the measured structure from which it began. The calculation leaves out thermal and zero-point expansion."]}, "run_times": {"this_property": ["r²SCAN+rVV10 single point with electric field gradients (64 atoms, 80 k-points): 41 s on 16 vCPUs (Intel Xeon).", "r²SCAN+rVV10 single point (64 atoms, 80 k-points): 21 s on 16 vCPUs (AMD EPYC).", "Together these used 17 vCPU-minutes."]}}